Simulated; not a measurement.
{"formula": "Pd9Cu2Ag", "space_group": "P4/mmm", "property": "Bader charges", "method": {"name": "r²SCAN, with Bader's analysis of the density", "program": "our DFT code", "known_error": "In our tests on over 100 crystals, our DFT code's and VASP's mean charges of an element differed by 0.01 e in the median, and by about 0.3 e at most, in perchlorates, where our DFT code's match a calculation with all the electrons."}, "notes": ["A Bader charge is not an oxidation state: in a salt it's usually smaller, and in an alloy it also counts how the atoms share the space.", "Our own script averages the atoms' charges, and gives any maximum of the density on a bond between two like atoms of a non-metal or metalloid to those atoms.", "Electrons between the atoms, as in an electride, count as an atom's unless the density has a maximum there."], "caution": "The crystal's structure or ground state is in some doubt; see the notes after the results.", "values": {"mean_charges_e": {"Pd": -0.09, "Cu": 0.32, "Ag": 0.16}, "mean_basin_volumes_Å3": {"Pd": 15.3, "Cu": 11.2, "Ag": 14.7}}, "structure": {"cell": {"a": 3.884, "c": 11.591}, "sites": [["Pd", "1a", 0, 0, 0], ["Pd", "2e", 0, 0.5, 0.5], ["Pd", "2g", 0, 0, 0.3378], ["Pd", "4i", 0, 0.5, 0.1753], ["Cu", "2h", 0.5, 0.5, 0.3372], ["Ag", "1c", 0.5, 0.5, 0]], "relaxed_in": "r²SCAN", "starting_structure": "a calculated one from the Alexandria database"}, "ground_state": {"method": "r²SCAN", "program": "our DFT code", "energy_above_hull_meV_per_atom": 7, "magnetic_order": "ferromagnetic", "kind_of_order_is_decided_in_this_method": false}, "notes_on_the_results": {"notes": ["The remaining notes are on the crystal's structure and ground state.", "DFT often gives a metal weak moments that the real one lacks, so this one's may not be real."]}, "run_times": {"this_property": ["Our DFT code, r²SCAN single point with Bader charges (12 atoms, 486 k-points, spin-polarised): 49 s on 16 vCPUs (AMD EPYC)."]}}